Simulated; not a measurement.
{"formula": "Sn2Se3S", "space_group": "P-1", "property": "effective masses", "method": {"name": "r²SCAN+rVV10 without spin–orbit coupling or phonons, as the bare bands' conductivity masses, averaged over each edge's carriers at 300 K", "program": "The DFT code and BoltzTraP2 26.3.1", "known_error": "In our tests against HSE06 with spin–orbit coupling, r²SCAN's mean masses were 8% off for the electrons of 12 semiconductors and 13% off for the holes of nine, which were mostly too light."}, "notes": ["A carrier's mass is the harmonic mean over directions.", "The distance to the next band is the least at one k-point, among the states within 0.1 eV of the edge.", "Spin–orbit coupling on its heavy atoms can change the masses markedly.", "Coordinates of k are in the reciprocal axes of the conventional cell."], "caution": "Some of these results are doubtful; see the notes after them.", "values": {"electron_mass_mₑ": 0.36, "electron_masses_by_direction_mₑ": {"at 4° from [01−1]": 0.3, "at 6° from [011]": 0.34, "at 6° from the normal to the bc plane": 0.5}, "electron_mass_within_layers_mₑ": 0.32, "electron_density_of_states_mass_mₑ": 0.64, "effective_density_of_conduction_states_at_300_K_per_cm3": 1.3e+19, "conduction_bottom_at": "zone-boundary point k = (0.5, 0, 0)", "distance_to_the_next_conduction_band_eV": 0.01, "hole_mass_mₑ": 1.0, "hole_masses_by_direction_mₑ": {"at 24° from c": 0.77, "at 15° from the normal to the bc plane": 1.1, "at 14° from b": 1.4}, "hole_mass_within_layers_mₑ": 1.0, "hole_density_of_states_mass_mₑ": 5.4, "effective_density_of_valence_states_at_300_K_per_cm3": 3.1e+20, "valence_top_at": "near k = (0.13, −0.29, 0.38)", "distance_to_the_next_valence_band_eV": 0.01}, "structure": {"cell": {"a": 6.661, "b": 7.566, "c": 7.566, "alpha": 60.01, "beta": 73.25, "gamma": 89.72}, "sites": [["Sn", "2i", 0.0006, 0.0001, 0.2527], ["Sn", "2i", 0.001, 0.502, 0.7486], ["Se", "2i", 0.251, 0.8739, 0.9988], ["Se", "2i", 0.2525, 0.3744, 0.4983], ["Se", "2i", 0.2526, 0.3753, 0.9988], ["S", "2i", 0.2273, 0.8705, 0.5073]], "relaxed_in": "r²SCAN+rVV10", "starting_structure": "a calculated one from the Open Quantum Materials Database"}, "ground_state": {"method": "r²SCAN+rVV10", "program": "dft", "energy_above_hull_meV_per_atom": 10, "magnetic_order": "none"}, "notes_on_the_results": {"notes": ["HSE06 puts the valence top near k = (0.5, −0.33, 0), so the holes' masses may differ from these.", "A check of the slopes at some points suggests that the interpolation makes the holes about 12% too heavy.", "The remaining notes are on the crystal's structure and ground state.", "At its size, the gap in r²SCAN+rVV10 is typically 20 to 40% too narrow, by our tests, and can be under half the real one."]}, "run_times": {"this_property": ["r²SCAN+rVV10 single point with band energies, 6 runs (12 atoms, 64 k-points): from 10 s (bands at 1 k-point) to 30 s (bands at 320 k-points) on 16 vCPUs (AMD EPYC), summing to 2.1 min.", "BoltzTraP2, band interpolation and Boltzmann transport (12 atoms, 9 bands, 601 irreducible k-points): 9 s on 4 vCPUs (AMD EPYC).", "Together these used 34 vCPU-minutes."]}}